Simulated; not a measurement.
{"formula": "Sc2ZrNi4Ge4", "space_group": "Immm", "property": "orbital make-up of the electronic states", "method": {"name": "r²SCAN, with Löwdin's projections of the states", "program": "our DFT code", "known_error": "In our tests on 61 crystals, our DFT code and VASP agreed within 0.05 eV on a centre and 1 point on a share nine times in ten, but another choice of orbitals often changes a share by 10 to 60% of itself, and typically moves a centre by 0.1 eV, or by 0.3 for an early metal's d and 0.7 for a metal's p."}, "notes": ["Our DFT code projects the states on free atoms' orbitals, made orthogonal by Löwdin's method, and our own script averages over energy, so counts and shares are approximate.", "A shell's centre is the mean energy of the middle 80% of its filled states, over all its element's atoms, and its marks are the means around their 10% and 90% points. Its count includes its share of the bonds, so a formally empty shell has one too.", "Energies are from the Fermi level, and states are counted down to −12 eV, or −17 for Sc 3d, Zr 4d, Ge 4s and Ge 4p. A shell may have gaps between its marks, so its centre is a mean and needn't be a level. Weight in a distant band can pull a mark far out, and the centre too.", "Densities of states are of both spins, and are converged to about 5%, except beside narrow peaks and in dips. Those at the Fermi level are averaged over about 0.1 eV, so beside a steep edge they take in its tail.", "The rest of the states lies in shells that aren't named, such as most elements' outer s, or in no orbital, as between the atoms. Most metals' empty p shells aren't projected on, so their neighbours' counts and shares take in part of that weight.", "The d shell of Sc is wide enough to take in part of the neighbours' states, so its weight in the filled states and at the Fermi level can be too high."], "values": {"filled_shells": {"Sc 3d": {"electrons_per_atom": 1.9, "centre_eV": -2.29, "lower_mark_eV": -7.0, "upper_mark_eV": -0.4}, "Zr 4d": {"electrons_per_atom": 3.2, "centre_eV": -2.38, "lower_mark_eV": -6.7, "upper_mark_eV": -0.4}, "Ni 3d": {"electrons_per_atom": 8.9, "centre_eV": -2.09, "lower_mark_eV": -3.6, "upper_mark_eV": -0.9}, "Ge 4s": {"electrons_per_atom": 1.4, "centre_eV": -9.35, "lower_mark_eV": -10.8, "upper_mark_eV": -5.6}, "Ge 4p": {"electrons_per_atom": 3.2, "centre_eV": -3.43, "lower_mark_eV": -5.8, "upper_mark_eV": -0.9}}, "states_at_the_fermi_level_per_eV_per_atom": 0.57, "mean_states_per_eV_per_atom_in_ranges_from_the_fermi_level": {"−1.5 to 0 eV": 0.87, "−0.3 to 0 eV": 0.53, "0 to 0.3 eV": 0.45, "0 to 1.5 eV": 0.4}, "shares_at_the_fermi_level_percent": {"Ni 3d": 44, "Ge 4p": 18, "Sc 3d": 17, "Zr 4d": 16, "Ge 4s": 1, "the rest": 5}, "states_at_the_fermi_level_per_eV_per_atom_of_its_element": {"Sc 3d": 0.52, "Zr 4d": 0.97, "Ni 3d": 0.69, "Ge 4s": 0.014, "Ge 4p": 0.28}}, "structure": {"cell": {"a": 3.885, "b": 6.557, "c": 12.858}, "sites": [["Sc", "4i", 0, 0, 0.3727], ["Zr", "2b", 0, 0.5, 0.5], ["Ni", "8l", 0, 0.1968, 0.1782], ["Ge", "4g", 0, 0.3011, 0], ["Ge", "4j", 0.5, 0, 0.218]], "relaxed_in": "r²SCAN", "starting_structure": "a calculated one from the Open Quantum Materials Database"}, "ground_state": {"method": "r²SCAN", "program": "our DFT code", "energy_above_hull_meV_per_atom": 2, "magnetic_order": "none"}, "notes_on_the_results": {"notes": ["Within 1.5 eV of the Fermi level the density of states, per eV and atom and averaged over about 0.1 eV, is highest (1.96) at the lower end of that range. Within 1.5 eV of the Fermi level it is lowest (0.27) at +0.30 eV."]}, "run_times": {"this_property": ["Our DFT code, r²SCAN single point with density of states (11 atoms, 10×10×10 k-mesh, 18×18×18 k-mesh for the density of states): 77 s on 16 vCPUs (AMD EPYC)."]}}